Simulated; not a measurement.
{"material": "Fm-3m Co(110) on Cmcm ZrSi₂(010)", "family": "joints between two conductors", "design": {"substrate": "ZrSi2", "film": "Co Fm-3m", "fit": 1}, "method": "One abrupt interface between two stoichiometric slabs in vacuum, at 0 K, with the film strained to the substrate. Indices are on the axes of each space group's standard setting. Each crystal was relaxed beforehand in r²SCAN+rVV10 in VASP. The learned potential PET-MAD ranked its faces and endings, and with D3 chose the arrangement, and but for magnetic metals and some other magnets set the film's thinning and inner displacements and each slab's far face, which DFT holds as they are. r²SCAN+rVV10 in our DFT code (PAW, 480 eV, dipole correction) relaxed up to 6 Å on each side of the interface, and the same atoms of each slab alone, for up to three pairs of endings. The values are those of the pair with the highest work of separation less the cost of its two cuts, which is the potential's less what the bare slabs gain in DFT.", "check_against_measurements": {"summary": "The works were compared with published values for 30 pairs. The 6 pairs of solid elements, whose values rest on estimated surface energies, were 0.27 J/m² off (root mean square), but the 24 of a metal on a carbide, nitride or boride, mostly measured as liquid drops and then raised by 28% (the median by which the solid metals' calculated surface energies exceed their liquids' measured surface tensions), were 1.3 J/m² too high on average, and their differences hardly beat predicting none (1.15 against 1.26 J/m²). The work functions of 41 faces, nearly all of elements, were 0.31 eV off, and 0.11 eV too low on average. Works between other compounds, and the distance, are unchecked. About a fifth of the library was added after this comparison: most of its magnets, ordered alloys and semimetals, every crystal of over 24 atoms, and those with Pr, Nd or a noble gas.", "properties": {"work of separation": {"bar": "missed, with an error in a change of 1.18 J/m², against a bar of 0.45 and 1.44 for predicting no change", "least_change_taken_as_resolved": "1.45 J/m²"}, "contact potential": {"bar": "missed, with an error in a change of 0.41 eV, against a bar of 0.30 and 0.82 for predicting no change", "least_change_taken_as_resolved": "0.45 eV"}}}, "warnings": ["Nothing tests how far the two crystals would react in time, or whether this interface could be grown. Other faces, endings or oxygen contents can give very different values."], "substrate": {"formula": "ZrSi2", "space_group": "Cmcm", "lattice_lengths_A": [3.682, 14.811, 3.664], "face": "(010)", "cells_in_the_ending": 1, "outer_planes_before_relaxing": "Si₂, Zr at 2.1 Å, Si at 2.9 Å", "on_the_relaxed_bare_face": "each element's outermost atom lies at a depth of 0.0 Å for Si and 2.3 Å for Zr", "bare_work_function_eV": 5.42}, "film": {"formula": "Co", "space_group": "Fm-3m", "lattice_lengths_A": [3.502, 3.502, 3.502], "face": "(110)", "cells_in_the_ending": 1, "outer_planes_before_relaxing": "Co, Co at 1.2 Å, Co at 2.5 Å", "note": "The lattice lengths are the unstrained crystal's, and the bare levels the strained film's.", "bare_work_function_eV": 4.53}, "fit": "3 cells of Co(110) on 2 of ZrSi₂(010), with [001] along [001], in 27.0 Å² and 54 atoms; the film is strained by +4.6% and −0.9% in the plane and −2.1% along its normal", "values": {"work_of_separation_J_per_m2": 4.71, "shortest_distance_across_A": 2.17, "contact_potential_eV": -0.89}, "standard_errors": {"work_of_separation_J_per_m2": 0.29, "contact_potential_eV": 1.03, "shortest_distance_across_A": 0.09}, "definitions": {"work_of_separation_J_per_m2": "The energy to part the interface into two relaxed slabs, with the film still strained.", "shortest_distance_across_A": "The shortest distance between an atom of the substrate and one of the film.", "contact_potential_eV": "The film's work function less the substrate's, on the bare faces that join.", "standard_errors": "Rough allowances for tied endings, a field in a slab, charge in r²SCAN's bands or a semimetal's gap on the k-mesh. They aren't statistical, and leave out the method's own error."}, "search": ["the learned potential PET-MAD, with D3's dispersion, relaxed 30 placings of 3 pairs of endings, and has a work of separation of 5.39 J/m² for this one", "ZrSi₂ ends, before relaxing and in one cell of its face, in Si₂, Zr at 2.1 Å, Si at 2.9 Å", "the potential has no spin, and was given Ni in place of Co", "in the search, ferromagnetic Co kept its bulk's structure throughout"], "other_endings": ["in the same DFT with ZrSi₂ ending in Zr, Si at 0.8 Å, Si at 2.3 Å, which ranks 0.09 J/m² behind: contact potential +1.16 eV and work of separation 4.65 J/m², with a bare work function of 3.37 eV for ZrSi₂ and Co–Si nearest across (its joined cell's furthest atom, of Si, moved 0.25 Å)", "in the same DFT with ZrSi₂ ending in Si, Zr at 0.8 Å, Si₂ at 2.9 Å, which ranks 0.45 J/m² behind: contact potential +0.27 eV and work of separation 4.14 J/m², with a bare work function of 4.26 eV for ZrSi₂ and Co–Si nearest across (its joined cell's furthest atom, of Si, moved 0.55 Å)", "another pair of endings ties with the first, in this ranking or in the potential's alone, so its values could have come first"], "bonding": "shortest distance across 2.17 Å (Co–Si, the film's atom first); contacts within 1.17 times their covalent radii and 0.7 Å of both atoms' shortest: Co–Si 40.8 per nm² at 2.17–2.55 Å", "structure": {"cell_A": [[3.664, 0.0, 0.0], [0.0, 7.364, 0.0], [0.0, 0.0, 38.4]], "symbols": "Zr Si Si Zr Si Si Zr Si Si Zr Si Si Zr Si Si Zr Si Si Zr Si Si Zr Si Si Co Co Co Co Co Co Co Co Co Co Co Co Co Co Co Co Co Co Co Co Co Co Co Co Co Co Co Co Co Co", "substrate_atoms": 24, "positions_from_the_learned_potential_A": [[2.74, 7.36, 6.69], [0.91, 1.84, 7.03], [2.75, 1.84, 8.72], [0.91, 7.36, 9.62], [0.92, 1.84, 11.74], [2.75, 0.0, 11.74], [2.75, 1.84, 13.87], [0.92, 0.0, 14.67], [2.75, 3.68, 16.2], [0.92, 1.84, 16.95], [0.92, 3.67, 19.37], [2.75, 2.06, 18.89], [2.74, 3.68, 6.69], [0.91, 5.52, 7.03], [2.75, 5.52, 8.72], [0.91, 3.68, 9.62], [0.92, 5.52, 11.74], [2.75, 3.68, 11.74], [2.75, 5.52, 13.87], [0.92, 3.68, 14.67], [2.75, 7.36, 16.21], [0.92, 5.52, 16.95], [0.92, 0.0, 19.71], [2.75, 5.29, 18.9], [0.92, 2.46, 31.71], [2.75, 1.23, 30.5], [0.92, 2.46, 29.28], [2.75, 1.23, 28.07], [0.92, 2.46, 26.86], [2.75, 1.23, 25.64], [0.92, 2.46, 24.43], [2.75, 1.23, 23.22], [0.92, 2.46, 22.01], [2.75, 1.23, 20.79], [0.92, 4.91, 31.71], [2.75, 3.68, 30.5], [0.92, 4.91, 29.28], [2.75, 3.68, 28.07], [0.92, 4.91, 26.86], [2.75, 3.68, 25.64], [0.92, 4.91, 24.43], [2.75, 3.68, 23.22], [0.92, 4.91, 22.01], [2.75, 3.68, 20.79], [0.92, 0.0, 31.71], [2.75, 6.14, 30.5], [0.92, 0.0, 29.28], [2.75, 6.14, 28.07], [0.92, 0.0, 26.86], [2.75, 6.14, 25.64], [0.92, 0.0, 24.43], [2.75, 6.14, 23.22], [0.92, 0.0, 22.01], [2.75, 6.14, 20.79]], "relaxed_positions_A": [[2.74, 7.36, 6.69], [0.91, 1.84, 7.03], [2.75, 1.84, 8.72], [0.91, 7.36, 9.62], [0.92, 1.84, 11.74], [2.75, 0.0, 11.74], [2.75, 1.84, 13.87], [0.92, 0.0, 14.67], [2.75, 3.68, 16.2], [0.92, 1.84, 16.97], [0.92, 3.68, 19.21], [2.75, 2.01, 18.99], [2.74, 3.68, 6.69], [0.91, 5.52, 7.03], [2.75, 5.52, 8.72], [0.91, 3.68, 9.62], [0.92, 5.52, 11.74], [2.75, 3.68, 11.74], [2.75, 5.52, 13.87], [0.92, 3.68, 14.67], [2.75, 7.36, 16.19], [0.92, 5.53, 16.97], [0.92, 0.0, 19.61], [2.75, 5.36, 18.99], [0.92, 2.46, 31.74], [2.75, 1.23, 30.53], [0.92, 2.46, 29.31], [2.75, 1.23, 28.1], [0.92, 2.46, 26.89], [2.75, 1.24, 25.69], [0.92, 2.47, 24.4], [2.75, 1.25, 23.31], [0.92, 2.46, 21.9], [2.75, 1.13, 20.97], [0.92, 4.91, 31.74], [2.75, 3.68, 30.53], [0.92, 4.91, 29.31], [2.75, 3.68, 28.1], [0.92, 4.91, 26.89], [2.75, 3.68, 25.62], [0.92, 4.9, 24.4], [2.75, 3.68, 23.12], [0.92, 4.91, 21.9], [2.75, 3.68, 20.6], [0.92, 0.0, 31.74], [2.75, 6.14, 30.53], [0.92, 0.0, 29.31], [2.75, 6.14, 28.1], [0.92, 0.0, 26.89], [2.75, 6.13, 25.69], [0.92, 0.0, 24.48], [2.75, 6.12, 23.31], [0.92, 0.0, 22.1], [2.75, 6.24, 20.97]], "largest_force_eV_per_A": 0.011}, "run_times": ["structure search with the learned potential PET-MAD and D3 (54 atoms): 93 s on 16 vCPUs (Intel Xeon).", "r²SCAN+rVV10 relaxation of a slab in our DFT code, 7 runs (24 to 54 atoms): 26 to 365 s each on 16 vCPUs (Intel Xeon).", "r²SCAN+rVV10 single point of a slab in our DFT code, 7 runs (24 to 54 atoms): 16 to 379 s each on 16 vCPUs (Intel Xeon)."]}